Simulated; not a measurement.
{"formula": "UPuFeRu", "space_group": "F-43m", "property": "orbital make-up of the electronic states", "method": {"name": "r²SCAN, with Löwdin's projections of the states", "program": "our DFT code", "known_error": "In our tests on 61 crystals, our DFT code and VASP agreed within 0.05 eV on a centre and 1 point on a share nine times in ten, but another choice of orbitals often changes a share by 10 to 60% of itself, and typically moves a centre by 0.1 eV, or by 0.3 for an early metal's d and 0.7 for a metal's p."}, "notes": ["Our DFT code projects the states on free atoms' orbitals, made orthogonal by Löwdin's method, and our own script averages over energy, so counts and shares are approximate.", "A shell's centre is the mean energy of the middle 80% of its filled states, over all its element's atoms, and its marks are the means around their 10% and 90% points. Its count includes its share of the bonds, so a formally empty shell has one too.", "Energies are from the Fermi level, and states are counted down to −12 eV, or −17 for U 6d and Pu 6d. A shell may have gaps between its marks, so its centre is a mean and needn't be a level. Weight in a distant band can pull a mark far out, and the centre too.", "In reality the 5f states of U and Pu are much changed by spin–orbit coupling and by correlation, which are left out, so their figures are only a rough guide.", "Densities of states are of both spins, and are converged to about 5%, except beside narrow peaks and in dips. Those at the Fermi level are averaged over about 0.1 eV, so beside a steep edge they take in its tail.", "The rest of the states lies in shells that aren't named, such as most elements' outer s, or in no orbital, as between the atoms. Most metals' empty p shells aren't projected on, so their neighbours' counts and shares take in part of that weight.", "The d shells of U and Pu are wide enough to take in part of the neighbours' states, so their weight in the filled states and at the Fermi level can be too high.", "The remaining notes are on the crystal's structure and ground state.", "r²SCAN puts the magnetic metals Cr, Fe and Co too low in energy beside many of their compounds, so one that has been made can seem unstable, most of all where that element is among its competing phases.", "A partly filled 5f shell has several states in r²SCAN, and a calculation can end in one that is up to 0.1 eV per atom above the lowest, with another gap and another ranking of the magnetic orders. In our tests, r²SCAN's volumes for metals with moments on uranium, plutonium or americium ran from 6% too small to 15% too large.", "The ground state's moments on uranium and plutonium are the spins alone, without the orbital moments that spin–orbit coupling brings. The real moments on uranium and plutonium, and their order, may be quite different, and in many such metals they vanish.", "r²SCAN can give a metal moments that are too large, or that the real one lacks, and can choose the wrong order."], "caution": "The crystal's structure or ground state is in some doubt; see the notes after the results.", "structure": {"cell": {"a": 6.444}, "sites": [["U", "4a", 0, 0, 0], ["Pu", "4c", 0.25, 0.25, 0.25], ["Fe", "4b", 0.5, 0.5, 0.5], ["Ru", "4d", 0.75, 0.75, 0.75]], "relaxed_in": "r²SCAN", "starting_structure": "a calculated one from the Alexandria database"}, "values": {"filled_shells": {"U 6d": {"electrons_per_atom": 3.0, "centre_eV": -2.61, "lower_mark_eV": -4.5, "upper_mark_eV": -0.6}, "U 5f": {"electrons_per_atom": 2.9, "centre_eV": -1.33, "lower_mark_eV": -3.1, "upper_mark_eV": -0.3}, "Pu 6d": {"electrons_per_atom": 2.8, "centre_eV": -2.51, "lower_mark_eV": -4.5, "upper_mark_eV": -0.6}, "Pu 5f": {"electrons_per_atom": 5.4, "centre_eV": -1.12, "lower_mark_eV": -2.5, "upper_mark_eV": -0.4}, "Fe 3d": {"electrons_per_atom": 6.5, "centre_eV": -2.83, "lower_mark_eV": -4.1, "upper_mark_eV": -0.8}, "Ru 4d": {"electrons_per_atom": 7.1, "centre_eV": -2.6, "lower_mark_eV": -4.2, "upper_mark_eV": -1.0}}, "states_at_the_fermi_level_per_eV_per_atom": 0.88, "mean_states_per_eV_per_atom_in_ranges_from_the_fermi_level": {"−1.5 to 0 eV": 1.71, "−0.3 to 0 eV": 0.95, "0 to 0.3 eV": 0.88, "0 to 1.5 eV": 2.29}, "shares_at_the_fermi_level_percent": {"Pu 5f": 32, "U 5f": 21, "Fe 3d": 13, "Ru 4d": 11, "U 6d": 9, "Pu 6d": 8, "the rest": 7}, "states_at_the_fermi_level_per_eV_per_atom_of_its_element": {"U 6d": 0.31, "U 5f": 0.73, "Pu 6d": 0.27, "Pu 5f": 1.12, "Fe 3d": 0.46, "Ru 4d": 0.39}}, "ground_state": {"method": "r²SCAN", "program": "our DFT code", "energy_above_hull_meV_per_atom": 49, "magnetic_order": "ferrimagnetic"}, "notes_on_the_results": {"notes": ["Within 1.5 eV of the Fermi level the density of states, per eV and atom and averaged over about 0.1 eV, is highest (3.60) at +0.80 eV. Within 1.5 eV of the Fermi level it is lowest (0.81) at +0.25 eV.", "The remaining notes are on the crystal's structure and ground state.", "DFT can miss strong correlation in the 5f bands of uranium and plutonium, so the real states at the Fermi level may be quite different.", "Spin–orbit coupling takes the ground state's density of states at the Fermi level from 0.88 to 1.06 per eV per atom. So large a change may come from a sharp peak, and is then unreliable."]}, "run_times": {"this_property": ["Our DFT code, r²SCAN single point with density of states (4 atoms, 10×10×10 k-mesh, 18×18×18 k-mesh for the density of states, spin-polarised): 74 s on 4 vCPUs (Intel Xeon)."]}}